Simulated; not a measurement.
{"formula": "Ag2PdF5", "space_group": "C2/c", "property": "refractive index and optical absorption", "method": {"name": "r²SCAN by independent particles, moved to HSE06's gap, without excitons, local fields, phonons or spin–orbit coupling", "program": "dft", "known_error": "We have no test on magnets, and in our tests on 54 other crystals with direct gaps over 1.2 eV, it missed the refractive index measured below the gap by 3% on average."}, "notes": ["The onsets share the error of HSE06's gap. In our one test on a magnet of a 4d or 5d metal HSE06's gap was about 2 eV wider than the measured one, and in 44 magnetic insulators of 3d metals it missed by 0.7 eV on average.", "Coordinates of k are in the reciprocal axes of the conventional cell.", "The remaining notes are on the crystal's structure and ground state.", "r²SCAN can choose the wrong magnetic order, or give one to a crystal that really has none."], "caution": "Some of these results are doubtful; see the notes after them.", "structure": {"cell": {"a": 10.949, "b": 5.51, "c": 8.239, "beta": 112.91}, "sites": [["Ag", "8f", 0.1464, 0.4764, 0.3236], ["Pd", "4a", 0, 0, 0], ["F", "4e", 0, 0.1034, 0.25], ["F", "8f", 0.1353, 0.2506, 0.041], ["F", "8f", 0.1431, 0.2419, 0.5992]], "relaxed_in": "r²SCAN", "starting_structure": "a calculated one from the Alexandria database"}, "values": {"refractive_index_at_long_wavelengths": 2.01, "electronic_permittivity": 4.05, "refractive_index_at_589_nm": 2.22, "refractive_index_at_589_nm_by_polarisation": {"perpendicular to the bc plane": 1.97, "along b": 2.02, "along c": 2.6}, "birefringence_at_long_wavelengths": 0.33, "birefringence_at_589_nm": 0.636, "abbe_number": 4.4, "onset_of_direct_absorption_at_1_per_μm_eV": 2.92, "onset_above_band_gap_eV": 0.19, "onset_of_direct_absorption_at_10_per_μm_eV": 2.97, "direct_absorption_at_589_nm_per_μm": 0, "efficiency_of_an_ideal_solar_cell_0.5_μm_thick_by_direct_absorption_percent": 5.9}, "ground_state": {"method": "r²SCAN", "program": "dft", "energy_above_hull_meV_per_atom": 0, "magnetic_order": "antiferromagnetic"}, "notes_on_the_results": {"notes": ["Every transition is moved up by 1.63 eV, which makes the least direct gap 2.76 eV, as in HSE06. That is also its band gap, to within 0.02 eV.", "The transition across r²SCAN's least direct gap, at the zone-boundary point k = (0.5, 0.5, −0.5), is forbidden or nearly so: its Kane energy 2|p|²/m is under 0.01 eV. The first transition at that point whose mean Kane energy is 1 eV or more lies 0.25 eV higher.", "Some polarisation reaches 1 per μm at 2.84 eV, and at 3.17 eV all of them do, a spread of 0.33 eV. The first polarisation lies along c and the last perpendicular to the bc plane, 89° apart.", "Up to 10 eV, the mean ε₂, smoothed, has peaks of 8.4 at 3.1 eV, 3.2 at 4.1 eV and 3.4 at 7.6 eV.", "Sunlight (AM1.5G) offers 3.6 mA/cm² above the band gap of 2.74 eV, of which a film 500 nm thick on a mirror, with no reflection at its front, absorbs 2.7. With only the radiative loss of a perfect absorber with that gap, a film's efficiency would be 5.9%. That is as uncertain as the absorption near the edge.", "The shift exceeds the gap that it corrects, so the strength of the absorption near the edge is uncertain. Where that absorption is strong, the index is uncertain too, even at long wavelengths. In a magnet one shift for all transitions is crude, and those within an ion's own shell, which colour many such crystals, are missing.", "The remaining notes are on the crystal's structure and ground state.", "Without a U, the gap in r²SCAN of a compound with moments on an open d shell can be several times too narrow."]}, "run_times": {"this_property": ["HSE06 single point with band energies (16 atoms, 30 k-points, bands at 6 k-points, spin-polarised): 61 s on 16 vCPUs (AMD EPYC).", "r²SCAN single point with independent-particle optics, 2 runs (16 atoms, 200 k-points, spin-polarised): 58 s (1 k-point for the optics, 32 empty bands) and 21 min (59 empty bands) on 16 vCPUs (AMD EPYC).", "Together these used 6.0 vCPU-hours."]}}